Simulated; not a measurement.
{"property": "core-level binding energies and their shifts (XPS)", "surface": "hydroxylated monoclinic ZrO₂(001), with 7.5 bridging OH per nm²", "species": "What this step leaves on the surface.", "step": "First ligand exchange, on hydroxylated monoclinic ZrO₂(001), with 7.5 bridging OH per nm²: AlMe₂(OiPr) monomer binds at O–H and loses Me as CH₄", "equation": "O–H* + AlMe₂(OiPr) → O–AlMe(OiPr)* + CH₄", "notation": "A star marks what is bound to the surface. Me is methyl and OiPr is isopropoxo. AlMe₂(OiPr) arrives as a monomer. Such compounds can form dimers or chains, and the energies leave out what it takes to part those.", "molecules": ["AlMe₂(OiPr), isopropoxodimethylaluminium (DMAI)", "CH₄, methane"], "structure_from": "r²SCAN+rVV10 in our DFT code relaxed it, after a search with a learned potential. In that functional the step's energy is -4.22 eV, where a negative one is downhill. That doesn't show that the step occurs, and the product may have lower forms.", "series": ["Core levels after a step on several surfaces: AlMe₂(OiPr) monomer binds at X–H and loses Me as CH₄, changing the surface", "Core levels after a step on hydroxylated monoclinic ZrO₂(001), with 7.5 bridging OH per nm²: a precursor of Al binds at O–H and loses Me as CH₄, changing the rest of the precursor", "Core levels after a step on hydroxylated monoclinic ZrO₂(001), with 7.5 bridging OH per nm²: AlMe₂(OiPr) monomer loses one Me after another, the first as it arrives from the gas, changing the number of ligands already lost"], "slab": "The slab was cut from the bulk crystal, with 4 trilayers, of which the lowest is held. Water was split on it, at places that were sought with the learned potential PET-MAD and ranked in r²SCAN+rVV10. Its back has the same ending, which is held too. Here its cell has 73 O, 32 Zr, 25 H, Al and 4 C in all, on 1.07 nm², which makes 0.93 of the added species per nm².", "definition": "A binding energy is the energy that takes one electron out of that atom's core shell, with the other electrons relaxed and the nuclei held, as in the main line of an X-ray photoelectron spectrum (XPS). It counts from the clean face's vacuum level, with the substrate's own lines held where they are on the clean face, as spectra are aligned in practice. A measured spectrum counts from the sample's Fermi level, and so lies several eV lower, so it's the distances between the lines here, the substrate's included, that compare with one. A shift is this line less the other, so that a positive one is a higher binding energy. Its initial-state part is the change in the depth of the shell's Kohn–Sham level without a hole, and its final-state part is the rest, which is negative where the hole is better screened. Satellites, multiplets and vibrations are left out.", "method": "Plane-wave PAW DFT in VASP 6.6.1, in r²SCAN, HSE06 and PBEsol, all on that one structure, with a cutoff of 450 eV, real-space projectors, Gaussian smearing of 0.05 eV, the Γ point, and the Coulomb kernel cut off across the vacuum. The PAW files are O, Zr_sv, H, Al_GW and C. Each energy is the difference of two self-consistent total energies, with and without the hole (ΔSCF). The hole is spherical and has no spin, and the rest of the core is frozen. The runs have no spin. The electron leaves the slab. Our own classical correction turns the thin slab, with a hole in every cell, into a thick solid with one hole. It treats the hole as a charge in a layered dielectric (after Komsa and Pasquarello, Phys. Rev. Lett. 110, 095505, 2013), whose permittivity is the slab's own answer to a field in r²SCAN. With a hole the bands' fillings are held, with few or no empty bands, so VASP's warnings of too few bands and of their order are expected. The energy is minimised until a step gains under 3 meV, or for at most 16 steps (twice, if those still gain over 30), in PBEsol from the ground state's orbitals, and then in each other functional from the last one's. That aims at the state which grows out of the ground state, though where the hole pulls an empty level down, electrons can drift into it. Charges are Bader's, from critic2, and count the hole's own. They're only a rough guide to a shift, since a hole makes its atom's basin swell, and the border between two atoms of one element moves easily. So a species' gain of Bader electrons overstates what the hole draws from the slab, most of all where its atom is bonded to the surface. A bond here is a distance within about 0.4 Å of the sum of two covalent radii. For H that is 0.3 Å, so a line's fragment may be named without an H that bridges to the surface.", "scale": "The calculation gives only differences, so each functional is made to match one measured line of each element, which no shift depends on: Al 2p3/2 at 72.7 eV from the Fermi level in aluminium (as given by Preobrajenski et al., 2021), with HSE06 made to match r²SCAN on AlCl3 gas instead; O 1s at 539.9 eV in H2O gas (as given by Ozaki et al., 2016); C 1s at 290.84 eV in CH4 gas (as given by Wang and Chong, 2025); Zr 3d5/2 at 178.8 eV from the Fermi level in zirconium (as given by the X-Ray Data Booklet), with HSE06 made to match r²SCAN on ZrCl4 gas instead. ", "known_errors": "Our lab check was on OH, water and small molecules on oxides, half of them on TiO₂. r²SCAN missed 14 measured shifts between two lines of one element in one sample by 0.30 eV on average, or 11% of their mean size (HSE06 by 0.31 eV and PBEsol by 0.29 eV), and by 1.1 at most, and had the right sign in 14 of the 14 of 0.2 eV or more. It missed 4 distances between lines of unlike elements by 0.34 eV on average, or 0.16% (HSE06 by 0.26 eV and PBEsol by 0.53 eV), and by 0.5 at most. That met our own marks. It had no case like this one, with such a species on this sort of substrate, so these values' errors may be larger. A transition metal's own line in a compound is less sure: r²SCAN missed 6 measured shifts of Ti, Cr, Fe and Co between gases by 0.45 eV on average, or 18% (HSE06 by 0.30 eV). The scale of Al and Zr is set in a metallic crystal, and carries over to other materials less well. On such scales r²SCAN's binding energies of gases were off from measurements by -0.1 to +0.1 eV for Sn, -1.2 to -0.3 eV for Ti, -1.1 to -0.3 eV for Cr, +0.3 to +0.4 eV for Fe and +0.2 to +0.9 eV for Co (at most 0.3%), and no other element was tested. A distance between such a line and another element's has that error too, and shifts between like compounds should be surer. On the molecules by which we chose the PAW files, r²SCAN's shifts differed on average from those of all-electron PySCF, whose whole core relaxes, by 0.15 eV for Al (6%; 6 molecules; 0.09 eV in the final-state part alone), 0.03 eV for O (2%; 8 molecules; 0.05 eV in the final-state part alone), 0.05 eV for C (1%; 10 molecules; 0.03 eV in the final-state part alone) and 0.05 eV for Zr (2%; 4 molecules; 0.05 eV in the final-state part alone). In tests on a few insulators and semiconductors, a line moved by 0.03 eV on average and 0.16 at most with the holes twice as far apart, at the same coverage (21 holes, in PBEsol); by 0.03 eV on average and 0.10 at most with a thicker slab (9 holes, in PBEsol); by 0.01 eV on average and 0.08 at most with a finer k-mesh (15 holes, in PBEsol); by 0.03 eV on average and 0.13 at most with a cutoff of 600 eV and exact projectors (9 holes, in r²SCAN). Between our thin slabs of one compound, the distance of the substrate's own lines from each other varies by up to about 0.4 eV (0.7 in SrTiO₃). No shift of a surface species from a free molecule was checked against measurements, and such a one also has the error of the face's vacuum level. The lines are for this coverage, and include the field of the species in the other cells. In three PBEsol tests outside metals, a quarter of the coverage moved a line by 0.14 to 0.37 eV, or 14 to 27% of the species' change to the vacuum level. A line also depends on its structure: bonds 0.02 Å shorter moved one molecule's Hf 4f by 0.22 eV.", "substrate": {"about": "Its own lines are of a hole on one atom near the clean slab's middle, which is only 5 Å under its outermost atoms, moved by their initial-state shifts to the mean of that element's atoms there.", "binding_energy_eV": {"Zr 3d5/2": {"r²SCAN": 186.62, "HSE06": 186.68, "PBEsol": 186.25}, "O 1s": {"r²SCAN": 535.02, "HSE06": 535.05, "PBEsol": 535.13}}, "standard_deviation_of_those_atoms'_levels_in_r²SCAN_eV": {"Zr": 0.03, "O": 0.14}, "electronic_permittivity_in_the_slab's_middle_in_r²SCAN": 4.6, "change_of_the_vacuum_level_from_the_clean_face's_in_r²SCAN_eV": -0.06}, "lines": [{"line": "Al 2p3/2", "atom": "Al1", "which_is": "Al in C4H10AlO, bonded to O and C, and to 3 O of the surface", "atoms_like_it_with_itself": 1, "bond_lengths_ang": {"O": [1.86], "C": [1.97], "surface O": [1.83, 1.84, 2.1]}, "height_over_the_clean_face's_outermost_heavy_atom_ang": 0.7, "binding_energy_eV": {"r²SCAN": 78.35, "HSE06": 78.32, "PBEsol": 78.17}, "shifts": [{"from": "free AlMe2(OiPr)'s Al bonded to O and 2 C", "eV": {"r²SCAN": -1.09, "HSE06": -1.11, "PBEsol": -1.2}, "initial-state_part_in_r²SCAN_eV": 0.27, "final-state_part_in_r²SCAN_eV": -1.36}], "in_r²SCAN": {"bader_charge_without_and_with_the_hole_e": [2.44, 2.75], "species'_gain_of_bader_electrons_with_the_hole": 0.32, "correction_for_the_hole's_images_already_included_eV": 3.29}}, {"line": "O 1s", "atom": "O2", "which_is": "O in C4H10AlO, bonded to C and Al, and to Zr of the surface", "atoms_like_it_with_itself": 1, "bond_lengths_ang": {"C": [1.44], "Al": [1.86], "surface Zr": [2.22]}, "height_over_the_clean_face's_outermost_heavy_atom_ang": 0.8, "binding_energy_eV": {"r²SCAN": 536.03, "HSE06": 536.03, "PBEsol": 536.14}, "shifts": [{"from": "the substrate's own line", "eV": {"r²SCAN": 1.01, "HSE06": 0.98, "PBEsol": 1.0}, "initial-state_part_in_r²SCAN_eV": 0.05, "final-state_part_in_r²SCAN_eV": 0.96}, {"from": "free AlMe2(OiPr)'s O bonded to C and Al", "eV": {"r²SCAN": -0.77, "HSE06": -0.72, "PBEsol": -0.78}, "initial-state_part_in_r²SCAN_eV": 0.69, "final-state_part_in_r²SCAN_eV": -1.46}], "in_r²SCAN": {"bader_charge_without_and_with_the_hole_e": [-1.35, -0.8], "species'_gain_of_bader_electrons_with_the_hole": 0.19, "correction_for_the_hole's_images_already_included_eV": 3.36}}, {"line": "C 1s", "atom": "C3", "which_is": "C in C4H10AlO, bonded to H, O and 2 C", "atoms_like_it_with_itself": 1, "bond_lengths_ang": {"H": [1.09], "O": [1.44], "C": [1.52, 1.52]}, "height_over_the_clean_face's_outermost_heavy_atom_ang": 2.0, "binding_energy_eV": {"r²SCAN": 290.96, "HSE06": 291.04, "PBEsol": 290.98}, "shifts": [{"from": "free AlMe2(OiPr)'s C bonded to H, O and 2 C", "eV": {"r²SCAN": -0.94, "HSE06": -0.89, "PBEsol": -0.96}, "initial-state_part_in_r²SCAN_eV": 0.25, "final-state_part_in_r²SCAN_eV": -1.19}], "in_r²SCAN": {"bader_charge_without_and_with_the_hole_e": [0.52, -0.56], "species'_gain_of_bader_electrons_with_the_hole": 0.15, "correction_for_the_hole's_images_already_included_eV": 3.5}}, {"line": "C 1s", "atom": "C4", "which_is": "C in C4H10AlO, bonded to 3 H and Al", "atoms_like_it_with_itself": 1, "bond_lengths_ang": {"H": [1.09, 1.1, 1.1], "Al": [1.97]}, "height_over_the_clean_face's_outermost_heavy_atom_ang": 2.5, "binding_energy_eV": {"r²SCAN": 288.15, "HSE06": 288.23, "PBEsol": 288.24}, "shifts": [{"from": "free AlMe2(OiPr)'s C bonded to 3 H and Al", "eV": {"r²SCAN": -1.43, "HSE06": -1.39, "PBEsol": -1.43}, "initial-state_part_in_r²SCAN_eV": -0.35, "final-state_part_in_r²SCAN_eV": -1.08}], "in_r²SCAN": {"bader_charge_without_and_with_the_hole_e": [-0.72, -1.34], "species'_gain_of_bader_electrons_with_the_hole": 0.12, "correction_for_the_hole's_images_already_included_eV": 3.59}}, {"line": "C 1s", "atom": "C5", "which_is": "C in C4H10AlO, bonded to 3 H and C", "atoms_like_it_with_itself": 2, "bond_lengths_ang": {"H": [1.09, 1.09, 1.09], "C": [1.52]}, "height_over_the_clean_face's_outermost_heavy_atom_ang": 3.0, "binding_energy_eV": {"r²SCAN": 289.4, "HSE06": 289.44, "PBEsol": 289.39}, "shifts": [{"from": "free AlMe2(OiPr)'s C bonded to 3 H and C", "eV": {"r²SCAN": -0.9, "HSE06": -0.86, "PBEsol": -0.93}, "initial-state_part_in_r²SCAN_eV": 0.13, "final-state_part_in_r²SCAN_eV": -1.03}], "in_r²SCAN": {"bader_charge_without_and_with_the_hole_e": [-0.04, -1.09], "species'_gain_of_bader_electrons_with_the_hole": 0.11, "range_of_the_like_atoms'_initial-state_shifts_from_this_one_eV": [0.0, 0.19], "correction_for_the_hole's_images_already_included_eV": 3.67}}, {"line": "O 1s", "atom": "O6", "which_is": "surface O bonded to H and 2 Zr, and to Al of the species", "atoms_like_it_with_itself": 1, "bond_lengths_ang": {"H": [0.96], "Zr": [2.18, 2.3], "species Al": [2.1]}, "height_over_the_clean_face's_outermost_heavy_atom_ang": 0.0, "binding_energy_eV": {"r²SCAN": 536.89, "HSE06": 536.92, "PBEsol": 536.9}, "shifts": [{"from": "the substrate's own line", "eV": {"r²SCAN": 1.87, "HSE06": 1.87, "PBEsol": 1.77}, "initial-state_part_in_r²SCAN_eV": 0.65, "final-state_part_in_r²SCAN_eV": 1.22}], "in_r²SCAN": {"bader_charge_without_and_with_the_hole_e": [-1.39, null], "correction_for_the_hole's_images_already_included_eV": 3.14}}, {"line": "Zr 3d5/2", "atom": "Zr7", "which_is": "surface Zr bonded to 6 O, and to O of the species", "atoms_like_it_with_itself": 1, "bond_lengths_ang": {"O": [2.01, 2.1, 2.18, 2.18, 2.18, 2.37], "species O": [2.22]}, "height_over_the_clean_face's_outermost_heavy_atom_ang": -1.0, "binding_energy_eV": {"r²SCAN": 186.54, "HSE06": 186.6, "PBEsol": 186.17}, "shifts": [{"from": "the substrate's own line", "eV": {"r²SCAN": -0.08, "HSE06": -0.08, "PBEsol": -0.08}, "initial-state_part_in_r²SCAN_eV": -0.24, "final-state_part_in_r²SCAN_eV": 0.16}], "in_r²SCAN": {"bader_charge_without_and_with_the_hole_e": [2.67, 2.72], "correction_for_the_hole's_images_already_included_eV": 3.06}}, {"line": "O 1s", "atom": "O8", "which_is": "surface O bonded to 2 Zr, and to Al of the species", "atoms_like_it_with_itself": 1, "bond_lengths_ang": {"Zr": [2.06, 2.18], "species Al": [1.83]}, "height_over_the_clean_face's_outermost_heavy_atom_ang": -0.7, "binding_energy_eV": {"r²SCAN": 534.92, "HSE06": 534.92, "PBEsol": 535.02}, "shifts": [{"from": "the substrate's own line", "eV": {"r²SCAN": -0.1, "HSE06": -0.13, "PBEsol": -0.11}, "initial-state_part_in_r²SCAN_eV": -0.53, "final-state_part_in_r²SCAN_eV": 0.43}], "in_r²SCAN": {"bader_charge_without_and_with_the_hole_e": [-1.43, -0.85], "correction_for_the_hole's_images_already_included_eV": 3.09}}, {"line": "O 1s", "atom": "O9", "which_is": "surface O bonded to 2 Zr, and to Al of the species", "atoms_like_it_with_itself": 1, "bond_lengths_ang": {"Zr": [2.06, 2.15], "species Al": [1.84]}, "height_over_the_clean_face's_outermost_heavy_atom_ang": -0.2, "binding_energy_eV": {"r²SCAN": 535.44, "HSE06": 535.47, "PBEsol": 535.52}, "shifts": [{"from": "the substrate's own line", "eV": {"r²SCAN": 0.42, "HSE06": 0.42, "PBEsol": 0.39}, "initial-state_part_in_r²SCAN_eV": -0.01, "final-state_part_in_r²SCAN_eV": 0.43}], "in_r²SCAN": {"bader_charge_without_and_with_the_hole_e": [-1.42, -0.85], "correction_for_the_hole's_images_already_included_eV": 3.1}}], "agreement_of_the_functionals": {"shifts_whose_sign_they_agree_on": 9, "shifts_whose_sign_they_disagree_on": 0, "other_shifts_within_0.1_eV_of_zero_in_one_or_more": 1, "their_mean_span": "0.06 eV, or 6% of the shifts' mean size"}, "clean_face's_top_atoms'_binding_energies_in_r²SCAN_eV": ["O bonded to H and 2 Zr, 0.0 Å deep: 536.23", "Zr bonded to 6 O, 1.2 Å deep: 186.58", "Zr bonded to 7 O, 1.5 Å deep: 186.75", "O bonded to 2 Zr, 0.3 Å deep: 534.55", "O bonded to 3 Zr, 1.8 Å deep: 534.93", "O bonded to 4 Zr, 2.6 Å deep: 535.42", "O bonded to H and 2 Zr, 0.7 Å deep: 536.41"], "structure": {"about": "In Å, with z along the outward normal. The atoms with lines are numbered, and the rest of the species and the slab's nearest atoms follow.", "cell_ang": [[10.255, 0.0, 0.0], [0.0, 10.464, 0.0], [0.0, 0.0, 25.0]], "atoms": ["Al1 0.00 0.00 0.00", "O2 -1.64 0.87 0.15", "C3 -2.27 1.49 1.29", "C4 0.57 -0.49 1.82", "C5 -2.74 0.44 2.28", "O6 1.56 -1.25 -0.67", "Zr7 -2.63 0.25 -1.74", "O8 -0.82 -0.92 -1.35", "O9 1.00 1.24 -0.93", "H 0.33 -1.55 2.02", "H 0.16 0.07 2.66", "H 1.66 -0.41 1.90", "C -1.35 2.54 1.88", "H -1.87 3.08 2.68", "H -1.05 3.27 1.12", "H -0.45 2.10 2.30", "H -3.18 1.97 0.91", "H -3.43 -0.25 1.79", "H -1.91 -0.13 2.70", "H -3.28 0.93 3.10", "H 2.03 -1.84 -0.08", "H -2.90 3.27 -0.30", "O -4.20 1.27 -1.03", "Zr 0.31 -2.43 -2.19", "Zr 2.47 0.24 -1.98", "O -1.40 1.77 -2.51", "Zr 0.32 2.82 -2.21", "O -3.25 -1.22 -3.22", "O -3.60 -1.36 -0.64", "O -3.72 1.34 -3.54", "H 2.14 3.27 -0.23", "O -3.51 3.87 -0.73", "O 1.86 -1.23 -3.27", "O 1.38 1.33 -3.54", "H -3.09 -2.01 -0.16", "O 1.11 -3.87 -0.99", "O 1.58 3.86 -0.74", "O -0.86 4.44 -1.35", "H -0.24 5.02 -0.87", "O 4.25 -0.75 -1.40", "H 4.89 -0.09 -1.03", "O -0.48 -1.67 -4.11", "O -1.40 -3.51 -2.51", "O 3.65 1.82 -2.44"]}, "run_times": ["the ground state of a slab in VASP, in PBEsol and then r²SCAN and then HSE06, with its answer to a field (135 atoms): 2,437 s on 16 vCPUs (AMD EPYC).", "a core hole of a slab in VASP, in PBEsol and then r²SCAN and then HSE06, 9 runs (135 atoms): 1,058 to 1,856 s each on 16 vCPUs (AMD EPYC, Intel Xeon)."]}